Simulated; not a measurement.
{"formula": "Mn2Ti2O7", "space_group": "C2/m", "property": "effective masses", "method": {"name": "r²SCAN+U without spin–orbit coupling or phonons, as the bare bands' conductivity masses, averaged over each edge's carriers at 300 K", "program": "The DFT code and BoltzTraP2 26.3.1", "known_error": "We have no test on magnets, whose masses depend strongly on the functional and the U."}, "notes": ["A carrier's mass is the harmonic mean over directions.", "The distance to the next band is the least at one k-point, among the states within 0.1 eV of the edge.", "A density-of-states mass is that of one band with both spins which would hold as many carriers.", "The moments are held in their order, which a real crystal may have lost at 300 K. Another order, even of nearly the same energy, can halve or double a heavy mass.", "These masses can depend strongly on the U, and with the same U two codes differed by a quarter in one of our tests. Real carriers in such a crystal may hop as small polarons, which are left out.", "Coordinates of k are in the reciprocal axes of the conventional cell.", "The remaining notes are on the crystal's structure and ground state.", "In our tests on oxides, the gap in r²SCAN with a U missed measured ones by 0.5 eV on average, and was about as often too wide as too narrow.", "r²SCAN+U can choose the wrong magnetic order, or give one to a crystal that really has none."], "caution": "Some of these results are doubtful; see the notes after them.", "values": {"electron_mass_mₑ": 1.8, "electron_masses_by_direction_mₑ": {"at 3° from a": 1.1, "along b": 1.8, "at 3° from the normal to the ab plane": 6.0}, "electron_density_of_states_mass_mₑ": 1.2, "effective_density_of_conduction_states_at_300_K_per_cm3": 3.5e+19, "conduction_bottom_at": "zone-boundary point k = (0, 1, 0)", "distance_to_the_next_conduction_band_of_its_spin_eV": 0.96, "distance_to_the_conduction_bottom_of_the_other_spin_eV": 2.3, "hole_mass_mₑ": 1.9, "hole_masses_by_direction_mₑ": {"normal to the bc plane": 1.2, "along b": 1.9, "along c": 4.5}, "hole_density_of_states_mass_mₑ": 1.3, "effective_density_of_valence_states_at_300_K_per_cm3": 3.9e+19, "valence_top_at": "Γ", "distance_to_the_next_valence_band_of_its_spin_eV": 0.48, "distance_to_the_valence_top_of_the_other_spin_eV": 1.55}, "structure": {"cell": {"a": 6.147, "b": 8.733, "c": 5.098, "beta": 95.74}, "sites": [["Mn", "4g", 0, 0.3115, 0], ["Ti", "4i", 0.2676, 0, 0.397], ["O", "2c", 0, 0, 0.5], ["O", "4i", 0.4224, 0, 0.7372], ["O", "8j", 0.2489, 0.1806, 0.2027]], "relaxed_in": "r²SCAN+U (U = 1.7 eV on Mn and 1.4 eV on Ti)", "starting_structure": "a calculated one from the Alexandria database"}, "ground_state": {"method": "r²SCAN+U", "program": "dft", "energy_above_hull_meV_per_atom": 123, "magnetic_order": "ferromagnetic", "kind_of_order_is_decided_in_this_method": false}, "notes_on_the_results": {"notes": ["The gap of these bands, 0.27 eV, is well under HSE06's, 1.60, but HSE06 can overstate the gaps of such compounds, so either may be the nearer.", "The real crystal may be a metal, without these band edges.", "The remaining notes are on the crystal's structure and ground state.", "The magnetic order is undecided, since the lowest states are too close to rank with confidence.", "The gap depends on the order: in r²SCAN+U and on the same k-points, another state, with opposed spins and no net moment, has a gap that is 0.16 eV wider."]}, "run_times": {"this_property": ["r²SCAN+U single point with band energies, 5 runs (11 atoms, 288 k-points, spin-polarised): from 17 s (bands at 109 k-points) to 26 s (bands at 320 k-points) on 16 vCPUs (AMD EPYC), summing to 1.9 min.", "BoltzTraP2, band interpolation and Boltzmann transport (11 atoms, 2 bands, 622 irreducible k-points): 6 s on 4 vCPUs (AMD EPYC).", "Together these used 30 vCPU-minutes."]}}